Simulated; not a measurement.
{"material": "amorphous Ho₀.₇Ti₀.₃O₁.₂N₀.₃ on GaN", "family": "amorphous insulators on GaN and silicon carbide", "design": {"channel": "GaN", "host": "Ho", "guest": "Ti", "share": 0.3, "nitrogen": 0.2}, "what": "one periodic stack of amorphous Ho₀.₇Ti₀.₃O₁.₂N₀.₃ and GaN(0001), with two interfaces", "formula": "Ga120Ho30Ti13H18N134O59", "method": "Quenched from the melt with the learned potential PET-MAD, and partly relaxed in r²SCAN (our DFT code) with the channel's inner planes held. The barriers use this stack's line-up, HSE06 edges for the channel, and dielectric-dependent PBE0 edges for the vibrating glass. The channel is two mirrored halves, whose backs are capped with hydrogen and face each other across a gap.", "check_against_measurements": {"summary": "Barriers for holes were compared with 18 photoemission values from three groups, mostly of simple oxides on GaN. A change of insulator within one group's values was 0.63 eV off, against 1.03 eV for predicting no change, but among the metal oxides alone it was hardly better than predicting no change. Barriers for electrons failed the same check (1.6 eV off, no better than no change), and oxynitrides, the interface's own dipole and the other properties are unchecked.", "properties": {"barrier for holes": {"bar": "missed, with an error in a change of 0.63 eV, where 0.5 was allowed and predicting no change gives 1.03", "least_change_taken_as_resolved": "0.65 eV"}}, "failed": {"barrier for electrons": "an error in a change of 1.63 eV, against a bar of 0.50 and 1.60 for predicting no change"}}, "known_limit": "Against 12 measured cases on GaN and SiC, ten of this method's conduction edges were within about 0.8 eV, as often high as low. MgO's was about 3 eV too low, and that of an oxide of Al and Ti 1.5 eV too high. So a change in the barrier for electrons between insulators was no better than predicting none. Where our DFT code holds a lanthanide's 4f shell in the core, it uses pslibrary's PAW files with an added f projector. That projector was set by agreement with VASP, so a repeat in VASP isn't wholly independent.", "caveats": ["The learned potential treated Ho as Y. DFT has Ho with its 4f shell in the core, so the edges leave out any 4f levels.", "By our own rule, a cell is partly crystallised if its cations' strongest Bragg peak is over half a perfect crystal's. Glassy ones have 0.15 to 0.4 of it, and some lie between.", "The hybrid's gaps of these glasses can miss those of real films by about 2 eV either way. Silica's is 9.9 eV against a measured 8.9 (Afanas'ev and Stesmans, 2000), and MgO's barriers on GaN are 2.3 eV for holes and 0.1 for electrons, against a measured 1.2 and 2.8 (Supardan and colleagues, 2019)."], "quench_ps": 13.8, "partly_crystallised": false, "strongest_bragg_peak_of_the_cations": 0.183, "barriers_ev": {"electrons": 0.856, "holes": 0.272}, "r2scan_gap_at_one_k_point_ev": 1.667, "largest_force_left_ev_angstrom": 0.132, "structure_from_learned_potential": {"lattice_angstrom": [[9.567, 5.524, 0.0], [-9.567, 5.524, 0.0], [0.0, 0.0, 47.184]], "sites_fractional": [["Ga", 0.0004, 0.5012, 0.5941], ["Ga", 0.1664, 0.8348, 0.5965], ["Ga", 0.9998, 0.9996, 0.5991], ["Ga", 0.1664, 0.3328, 0.5932], ["Ga", 0.333, 0.665, 0.5928], ["Ga", 0.3352, 0.1653, 0.5939], ["Ga", 0.5054, 0.4954, 0.5943], ["Ga", 0.6696, 0.8331, 0.5929], ["Ga", 0.4983, 0.9931, 0.5946], ["Ga", 0.6701, 0.3311, 0.595], ["Ga", 0.8358, 0.6688, 0.5965], ["Ga", 0.8362, 0.1681, 0.5949], ["N", 0.1679, 0.6688, 0.5814], ["N", 0.3328, 0.9974, 0.5812], ["N", 0.1666, 0.1653, 0.582], ["N", 0.3373, 0.499, 0.5814], ["N", 0.4998, 0.8291, 0.5805], ["N", 0.5029, 0.3299, 0.5806], ["N", 0.6692, 0.6654, 0.581], ["N", 0.8367, 0.001, 0.5813], ["N", 0.6652, 0.1617, 0.5811], ["N", 0.8342, 0.5016, 0.5813], ["N", 0.001, 0.8353, 0.5823], ["N", 0.0022, 0.3352, 0.5802], ["Ga", 0.1664, 0.6674, 0.5397], ["Ga", 0.3329, 0.9992, 0.5399], ["Ga", 0.1658, 0.1654, 0.5402], ["Ga", 0.3341, 0.4997, 0.5395], ["Ga", 0.5003, 0.8333, 0.5392], ["Ga", 0.5006, 0.3327, 0.5395], ["Ga", 0.6677, 0.6664, 0.5397], ["Ga", 0.835, 0.0008, 0.5401], ["Ga", 0.6666, 0.166, 0.5399], ["Ga", 0.8332, 0.5006, 0.5399], ["Ga", 0.0, 0.834, 0.5408], ["Ga", 0.9999, 0.3335, 0.5393], ["N", 0.0, 0.5, 0.526], ["N", 0.1667, 0.8333, 0.526], ["N", 0.0, 0.0, 0.526], ["N", 0.1667, 0.3333, 0.526], ["N", 0.3333, 0.6667, 0.526], ["N", 0.3333, 0.1667, 0.526], ["N", 0.5, 0.5, 0.526], ["N", 0.6667, 0.8333, 0.526], ["N", 0.5, 0.0, 0.526], ["N", 0.6667, 0.3333, 0.526], ["N", 0.8333, 0.6667, 0.526], ["N", 0.8333, 0.1667, 0.526], ["Ga", 0.0, 0.5, 0.4846], ["Ga", 0.1667, 0.8333, 0.4846], ["Ga", 0.0, 0.0, 0.4846], ["Ga", 0.1667, 0.3333, 0.4846], ["Ga", 0.3333, 0.6667, 0.4846], ["Ga", 0.3333, 0.1667, 0.4846], ["Ga", 0.5, 0.5, 0.4846], ["Ga", 0.6667, 0.8333, 0.4846], ["Ga", 0.5, 0.0, 0.4846], ["Ga", 0.6667, 0.3333, 0.4846], ["Ga", 0.8333, 0.6667, 0.4846], ["Ga", 0.8333, 0.1667, 0.4846], ["N", 0.1667, 0.6667, 0.471], ["N", 0.3333, 1.0, 0.471], ["N", 0.1667, 0.1667, 0.471], ["N", 0.3333, 0.5, 0.471], ["N", 0.5, 0.8333, 0.471], ["N", 0.5, 0.3333, 0.471], ["N", 0.6667, 0.6667, 0.471], ["N", 0.8333, 1.0, 0.471], ["N", 0.6667, 0.1667, 0.471], ["N", 0.8333, 0.5, 0.471], ["N", 0.0, 0.8333, 0.471], ["N", 1.0, 0.3333, 0.471], ["Ga", 0.1667, 0.6667, 0.4295], ["Ga", 0.3333, 1.0, 0.4295], ["Ga", 0.1667, 0.1667, 0.4295], ["Ga", 0.3333, 0.5, 0.4295], ["Ga", 0.5, 0.8333, 0.4295], ["Ga", 0.5, 0.3333, 0.4295], ["Ga", 0.6667, 0.6667, 0.4295], ["Ga", 0.8333, 1.0, 0.4295], ["Ga", 0.6667, 0.1667, 0.4295], ["Ga", 0.8333, 0.5, 0.4295], ["Ga", 0.0, 0.8333, 0.4295], ["Ga", 1.0, 0.3333, 0.4295], ["N", 0.0, 0.5, 0.416], ["N", 0.1667, 0.8333, 0.416], ["N", 0.0, 0.0, 0.416], ["N", 0.1667, 0.3333, 0.416], ["N", 0.3333, 0.6667, 0.416], ["N", 0.3333, 0.1667, 0.416], ["N", 0.5, 0.5, 0.416], ["N", 0.6667, 0.8333, 0.416], ["N", 0.5, 0.0, 0.416], ["N", 0.6667, 0.3333, 0.416], ["N", 0.8333, 0.6667, 0.416], ["N", 0.8333, 0.1667, 0.416], ["Ga", 0.0, 0.5, 0.3745], ["Ga", 0.1667, 0.8333, 0.3745], ["Ga", 0.0, 0.0, 0.3745], ["Ga", 0.1667, 0.3333, 0.3745], ["Ga", 0.3333, 0.6667, 0.3745], ["Ga", 0.3333, 0.1667, 0.3745], ["Ga", 0.5, 0.5, 0.3745], ["Ga", 0.6667, 0.8333, 0.3745], ["Ga", 0.5, 0.0, 0.3745], ["Ga", 0.6667, 0.3333, 0.3745], ["Ga", 0.8333, 0.6667, 0.3745], ["Ga", 0.8333, 0.1667, 0.3745], ["N", 0.1667, 0.6667, 0.3609], ["N", 0.3333, 1.0, 0.3609], ["N", 0.1667, 0.1667, 0.3609], ["N", 0.3333, 0.5, 0.3609], ["N", 0.5, 0.8333, 0.3609], ["N", 0.5, 0.3333, 0.3609], ["N", 0.6667, 0.6667, 0.3609], ["N", 0.8333, 1.0, 0.3609], ["N", 0.6667, 0.1667, 0.3609], ["N", 0.8333, 0.5, 0.3609], ["N", 0.0, 0.8333, 0.3609], ["N", 1.0, 0.3333, 0.3609], ["H", 0.3333, 1.0, 0.3393], ["H", 0.1667, 0.1667, 0.3393], ["H", 0.3333, 0.5, 0.3393], ["H", 0.5, 0.8333, 0.3393], ["H", 0.6667, 0.6667, 0.3393], ["H", 0.6667, 0.1667, 0.3393], ["H", 0.8333, 0.5, 0.3393], ["H", 0.0, 0.8333, 0.3393], ["H", 1.0, 0.3333, 0.3393], ["Ga", 0.0001, 0.5144, 0.0028], ["Ga", 0.1614, 0.8543, 0.0034], ["Ga", 0.0103, 0.9872, 0.999], ["Ga", 0.1651, 0.3271, 0.9953], ["Ga", 0.334, 0.6708, 0.9996], ["Ga", 0.3375, 0.1678, 0.9987], ["Ga", 0.504, 0.504, 0.0028], ["Ga", 0.6655, 0.8523, 0.9969], ["Ga", 0.5128, 0.9917, 0.9992], ["Ga", 0.6625, 0.3371, 0.0003], ["Ga", 0.8457, 0.6577, 0.0004], ["Ga", 0.8374, 0.1813, 0.9954], ["N", 0.1718, 0.6804, 0.0131], ["N", 0.3469, 0.0054, 0.0128], ["N", 0.1679, 0.1656, 0.0126], ["N", 0.3315, 0.4987, 0.0107], ["N", 0.4969, 0.8235, 0.0166], ["N", 0.4975, 0.3365, 0.0146], ["N", 0.6752, 0.6754, 0.0079], ["N", 0.8452, 0.0103, 0.0094], ["N", 0.6683, 0.1703, 0.0123], ["N", 0.8268, 0.492, 0.0171], ["N", 0.9876, 0.824, 0.0182], ["N", 0.0073, 0.344, 0.0112], ["Ga", 0.1683, 0.6689, 0.0551], ["Ga", 0.3368, 0.0016, 0.0547], ["Ga", 0.1669, 0.1669, 0.0541], ["Ga", 0.3316, 0.4993, 0.0543], ["Ga", 0.4994, 0.8323, 0.0562], ["Ga", 0.4996, 0.3326, 0.0556], ["Ga", 0.6693, 0.6697, 0.054], ["Ga", 0.8358, 0.0021, 0.0531], ["Ga", 0.6674, 0.1673, 0.0541], ["Ga", 0.8322, 0.499, 0.0568], ["Ga", 0.9984, 0.8326, 0.0576], ["Ga", 0.0008, 0.3337, 0.0537], ["N", 0.0, 0.5, 0.0686], ["N", 0.1667, 0.8333, 0.0686], ["N", 0.0, 0.0, 0.0686], ["N", 0.1667, 0.3333, 0.0686], ["N", 0.3333, 0.6667, 0.0686], ["N", 0.3333, 0.1667, 0.0686], ["N", 0.5, 0.5, 0.0686], ["N", 0.6667, 0.8333, 0.0686], ["N", 0.5, 0.0, 0.0686], ["N", 0.6667, 0.3333, 0.0686], ["N", 0.8333, 0.6667, 0.0686], ["N", 0.8333, 0.1667, 0.0686], ["Ga", 0.0, 0.5, 0.1101], ["Ga", 0.1667, 0.8333, 0.1101], ["Ga", 0.0, 0.0, 0.1101], ["Ga", 0.1667, 0.3333, 0.1101], ["Ga", 0.3333, 0.6667, 0.1101], ["Ga", 0.3333, 0.1667, 0.1101], ["Ga", 0.5, 0.5, 0.1101], ["Ga", 0.6667, 0.8333, 0.1101], ["Ga", 0.5, 0.0, 0.1101], ["Ga", 0.6667, 0.3333, 0.1101], ["Ga", 0.8333, 0.6667, 0.1101], ["Ga", 0.8333, 0.1667, 0.1101], ["N", 0.1667, 0.6667, 0.1237], ["N", 0.3333, 1.0, 0.1237], ["N", 0.1667, 0.1667, 0.1237], ["N", 0.3333, 0.5, 0.1237], ["N", 0.5, 0.8333, 0.1237], ["N", 0.5, 0.3333, 0.1237], ["N", 0.6667, 0.6667, 0.1237], ["N", 0.8333, 1.0, 0.1237], ["N", 0.6667, 0.1667, 0.1237], ["N", 0.8333, 0.5, 0.1237], ["N", 0.0, 0.8333, 0.1237], ["N", 1.0, 0.3333, 0.1237], ["Ga", 0.1667, 0.6667, 0.1651], ["Ga", 0.3333, 1.0, 0.1651], ["Ga", 0.1667, 0.1667, 0.1651], ["Ga", 0.3333, 0.5, 0.1651], ["Ga", 0.5, 0.8333, 0.1651], ["Ga", 0.5, 0.3333, 0.1651], ["Ga", 0.6667, 0.6667, 0.1651], ["Ga", 0.8333, 1.0, 0.1651], ["Ga", 0.6667, 0.1667, 0.1651], ["Ga", 0.8333, 0.5, 0.1651], ["Ga", 0.0, 0.8333, 0.1651], ["Ga", 1.0, 0.3333, 0.1651], ["N", 0.0, 0.5, 0.1787], ["N", 0.1667, 0.8333, 0.1787], ["N", 0.0, 0.0, 0.1787], ["N", 0.1667, 0.3333, 0.1787], ["N", 0.3333, 0.6667, 0.1787], ["N", 0.3333, 0.1667, 0.1787], ["N", 0.5, 0.5, 0.1787], ["N", 0.6667, 0.8333, 0.1787], ["N", 0.5, 0.0, 0.1787], ["N", 0.6667, 0.3333, 0.1787], ["N", 0.8333, 0.6667, 0.1787], ["N", 0.8333, 0.1667, 0.1787], ["Ga", 0.0, 0.5, 0.2202], ["Ga", 0.1667, 0.8333, 0.2202], ["Ga", 0.0, 0.0, 0.2202], ["Ga", 0.1667, 0.3333, 0.2202], ["Ga", 0.3333, 0.6667, 0.2202], ["Ga", 0.3333, 0.1667, 0.2202], ["Ga", 0.5, 0.5, 0.2202], ["Ga", 0.6667, 0.8333, 0.2202], ["Ga", 0.5, 0.0, 0.2202], ["Ga", 0.6667, 0.3333, 0.2202], ["Ga", 0.8333, 0.6667, 0.2202], ["Ga", 0.8333, 0.1667, 0.2202], ["N", 0.1667, 0.6667, 0.2337], ["N", 0.3333, 1.0, 0.2337], ["N", 0.1667, 0.1667, 0.2337], ["N", 0.3333, 0.5, 0.2337], ["N", 0.5, 0.8333, 0.2337], ["N", 0.5, 0.3333, 0.2337], ["N", 0.6667, 0.6667, 0.2337], ["N", 0.8333, 1.0, 0.2337], ["N", 0.6667, 0.1667, 0.2337], ["N", 0.8333, 0.5, 0.2337], ["N", 0.0, 0.8333, 0.2337], ["N", 1.0, 0.3333, 0.2337], ["H", 0.3333, 1.0, 0.2554], ["H", 0.1667, 0.1667, 0.2554], ["H", 0.3333, 0.5, 0.2554], ["H", 0.5, 0.8333, 0.2554], ["H", 0.6667, 0.6667, 0.2554], ["H", 0.6667, 0.1667, 0.2554], ["H", 0.8333, 0.5, 0.2554], ["H", 0.0, 0.8333, 0.2554], ["H", 1.0, 0.3333, 0.2554], ["O", 0.4119, 0.004, 0.6941], ["Ho", 0.0065, 0.8292, 0.6643], ["Ho", 0.3243, 0.2825, 0.8617], ["Ti", 0.4348, 0.4786, 0.7774], ["Ho", 0.6945, 0.5013, 0.6624], ["O", 0.3432, 0.1678, 0.6336], ["O", 0.794, 0.5387, 0.8273], ["O", 0.9671, 0.6149, 0.9716], ["Ti", 0.9858, 0.8182, 0.7815], ["O", 0.1184, 0.0292, 0.6932], ["O", 0.6614, 0.8305, 0.6323], ["Ho", 0.5133, 0.6558, 0.6546], ["O", 0.4087, 0.6857, 0.9032], ["O", 0.5404, 0.6571, 0.8516], ["Ti", 0.9913, 0.567, 0.7038], ["Ho", 0.3483, 0.9965, 0.8883], ["Ho", 0.0461, 0.9534, 0.8566], ["N", 0.6871, 0.3289, 0.6353], ["O", 0.0025, 0.4528, 0.8114], ["Ti", 0.4928, 0.814, 0.9355], ["O", 0.5423, 0.6447, 0.7936], ["O", 0.3222, 0.6824, 0.9592], ["O", 0.8038, 0.8275, 0.8659], ["O", 0.667, 0.2756, 0.9128], ["N", 0.6781, 0.8764, 0.9179], ["Ho", 0.3098, 0.8164, 0.6645], ["O", 0.8097, 0.7027, 0.7698], ["O", 0.4656, 0.5167, 0.9349], ["O", 0.4088, 0.3204, 0.7961], ["O", 0.5607, 0.5558, 0.6921], ["N", 0.8494, 0.5926, 0.9026], ["Ti", 0.4503, 0.3628, 0.7121], ["O", 0.088, 0.9396, 0.7522], ["Ho", 0.7641, 0.3179, 0.8045], ["O", 0.9561, 0.4771, 0.8649], ["N", 0.0089, 0.4957, 0.6351], ["O", 0.1332, 0.7631, 0.6967], ["O", 0.3153, 0.7037, 0.8098], ["Ti", 0.9916, 0.6102, 0.8288], ["O", 0.3197, 0.6468, 0.6349], ["Ho", 0.694, 0.1042, 0.9278], ["O", 0.0839, 0.5688, 0.9209], ["Ti", 0.8451, 0.3333, 0.6505], ["Ho", 0.1512, 0.1388, 0.7301], ["Ho", 0.4957, 0.8215, 0.776], ["N", 0.078, 0.7281, 0.795], ["N", 0.0017, 0.0067, 0.6393], ["O", 0.8402, 0.2497, 0.9585], ["Ti", 0.6107, 0.8982, 0.7106], ["O", 0.5246, 0.4938, 0.6333], ["N", 0.1088, 0.9269, 0.9691], ["Ti", 0.8154, 0.9618, 0.891], ["Ti", 0.0212, 0.6428, 0.8896], ["O", 0.8587, 0.6348, 0.6973], ["O", 0.2775, 0.4732, 0.7631], ["Ho", 0.4987, 0.1437, 0.655], ["N", 0.1024, 0.7537, 0.8534], ["N", 0.5336, 0.4235, 0.8818], ["O", 0.4481, 0.9466, 0.9251], ["O", 0.7875, 0.1121, 0.8798], ["Ho", 0.3387, 0.5817, 0.7193], ["Ti", 0.4454, 0.1975, 0.7725], ["Ho", 0.8104, 0.0026, 0.6572], ["Ho", 0.7206, 0.6838, 0.7271], ["N", 0.6003, 0.938, 0.9679], ["O", 0.1632, 0.8317, 0.636], ["O", 0.178, 0.3508, 0.6339], ["O", 0.4708, 0.9622, 0.6335], ["O", 0.8382, 0.6743, 0.636], ["N", 0.2798, 0.3374, 0.7023], ["Ti", 0.6415, 0.0672, 0.8422], ["Ho", 0.1475, 0.5822, 0.7772], ["O", 0.0946, 0.1672, 0.8491], ["O", 0.8463, 0.3811, 0.6903], ["O", 0.1609, 0.5419, 0.6877], ["O", 0.5632, 0.9678, 0.8097], ["O", 0.3617, 0.0111, 0.7789], ["O", 0.4574, 0.7632, 0.6887], ["Ho", 0.7112, 0.3991, 0.8716], ["O", 0.359, 0.1937, 0.9607], ["O", 0.2768, 0.0554, 0.8488], ["O", 0.5897, 0.9943, 0.7409], ["O", 0.9998, 0.5308, 0.739], ["Ho", 0.8504, 0.4491, 0.939], ["N", 0.6101, 0.2114, 0.8399], ["Ho", 0.1643, 0.7679, 0.9467], ["O", 0.1576, 0.3019, 0.9559], ["Ho", 0.3598, 0.6672, 0.8562], ["O", 0.5562, 0.304, 0.6906], ["O", 0.6909, 0.0676, 0.6893], ["O", 0.634, 0.2638, 0.765], ["Ho", 0.2547, 0.4899, 0.9244], ["O", 0.669, 0.4098, 0.9647], ["Ho", 0.1529, 0.1012, 0.938], ["Ho", 0.1924, 0.1867, 0.6581], ["O", 0.3077, 0.1717, 0.9032], ["O", 0.941, 0.878, 0.8142], ["Ho", 0.5999, 0.6393, 0.8959], ["O", 0.149, 0.8447, 0.9069], ["N", 0.8509, 0.1891, 0.6346], ["O", 0.2246, 0.4358, 0.8745], ["O", 0.5578, 0.7413, 0.7376], ["Ho", 0.6392, 0.1922, 0.7184], ["Ho", 0.2708, 0.9172, 0.7317], ["Ho", 0.5021, 0.3397, 0.9295], ["O", 0.5294, 0.4791, 0.7453], ["Ho", 0.3047, 0.9002, 0.8209], ["O", 0.8201, 0.1749, 0.8234], ["Ho", 0.9988, 0.2939, 0.8525], ["Ho", 0.7192, 0.698, 0.8241], ["N", 0.3717, 0.1854, 0.7369], ["Ti", 0.1563, 0.491, 0.6498], ["O", 0.3047, 0.7388, 0.7462], ["O", 0.4434, 0.9096, 0.8595], ["O", 0.992, 0.028, 0.9034], ["O", 0.7604, 0.8706, 0.6994]]}, "structure_after_r2scan": {"lattice_angstrom": [[9.567, 5.524, 0.0], [-9.567, 5.524, 0.0], [0.0, 0.0, 47.184]], "sites_fractional": [["Ga", 0.0014, 0.502, 0.5937], ["Ga", 0.1648, 0.8352, 0.5961], ["Ga", 0.9974, 0.9987, 0.5987], ["Ga", 0.1653, 0.3322, 0.5933], ["Ga", 0.3337, 0.6655, 0.5936], ["Ga", 0.3336, 0.1662, 0.594], ["Ga", 0.5045, 0.4985, 0.5954], ["Ga", 0.6698, 0.8353, 0.5935], ["Ga", 0.497, 0.9934, 0.5946], ["Ga", 0.669, 0.3326, 0.5944], ["Ga", 0.8343, 0.6682, 0.5966], ["Ga", 0.8332, 0.1669, 0.5958], ["N", 0.1693, 0.6699, 0.5815], ["N", 0.3319, 0.9986, 0.5812], ["N", 0.1657, 0.1655, 0.5819], ["N", 0.3358, 0.4993, 0.5817], ["N", 0.4994, 0.8297, 0.5808], ["N", 0.5014, 0.3325, 0.5811], ["N", 0.6684, 0.6669, 0.5813], ["N", 0.8355, 0.0022, 0.5813], ["N", 0.6639, 0.1621, 0.5811], ["N", 0.8348, 0.5024, 0.5811], ["N", 0.9992, 0.8342, 0.5821], ["N", 0.0003, 0.3337, 0.5805], ["Ga", 0.1669, 0.6677, 0.5398], ["Ga", 0.3328, 0.9995, 0.5399], ["Ga", 0.1657, 0.1655, 0.5401], ["Ga", 0.3341, 0.4999, 0.5398], ["Ga", 0.5003, 0.8332, 0.5394], ["Ga", 0.5004, 0.3333, 0.5397], ["Ga", 0.6675, 0.6666, 0.54], ["Ga", 0.8347, 0.001, 0.5401], ["Ga", 0.6665, 0.1659, 0.5399], ["Ga", 0.8334, 0.501, 0.5398], ["Ga", 0.9996, 0.8337, 0.5407], ["Ga", 0.9995, 0.3329, 0.5395], ["N", 0.0, 0.5, 0.526], ["N", 0.1667, 0.8333, 0.526], ["N", 0.0, 0.0, 0.526], ["N", 0.1667, 0.3333, 0.526], ["N", 0.3333, 0.6667, 0.526], ["N", 0.3333, 0.1667, 0.526], ["N", 0.5, 0.5, 0.526], ["N", 0.6667, 0.8333, 0.526], ["N", 0.5, 0.0, 0.526], ["N", 0.6667, 0.3333, 0.526], ["N", 0.8333, 0.6667, 0.526], ["N", 0.8333, 0.1667, 0.526], ["Ga", 0.0, 0.5, 0.4846], ["Ga", 0.1667, 0.8333, 0.4846], ["Ga", 0.0, 0.0, 0.4846], ["Ga", 0.1667, 0.3333, 0.4846], ["Ga", 0.3333, 0.6667, 0.4846], ["Ga", 0.3333, 0.1667, 0.4846], ["Ga", 0.5, 0.5, 0.4846], ["Ga", 0.6667, 0.8333, 0.4846], ["Ga", 0.5, 0.0, 0.4846], ["Ga", 0.6667, 0.3333, 0.4846], ["Ga", 0.8333, 0.6667, 0.4846], ["Ga", 0.8333, 0.1667, 0.4846], ["N", 0.1667, 0.6667, 0.471], ["N", 0.3333, 1.0, 0.471], ["N", 0.1667, 0.1667, 0.471], ["N", 0.3333, 0.5, 0.471], ["N", 0.5, 0.8333, 0.471], ["N", 0.5, 0.3333, 0.471], ["N", 0.6667, 0.6667, 0.471], ["N", 0.8333, 1.0, 0.471], ["N", 0.6667, 0.1667, 0.471], ["N", 0.8333, 0.5, 0.471], ["N", 0.0, 0.8333, 0.471], ["N", 1.0, 0.3333, 0.471], ["Ga", 0.1667, 0.6667, 0.4295], ["Ga", 0.3333, 1.0, 0.4295], ["Ga", 0.1667, 0.1667, 0.4295], ["Ga", 0.3333, 0.5, 0.4295], ["Ga", 0.5, 0.8333, 0.4295], ["Ga", 0.5, 0.3333, 0.4295], ["Ga", 0.6667, 0.6667, 0.4295], ["Ga", 0.8333, 1.0, 0.4295], ["Ga", 0.6667, 0.1667, 0.4295], ["Ga", 0.8333, 0.5, 0.4295], ["Ga", 0.0, 0.8333, 0.4295], ["Ga", 1.0, 0.3333, 0.4295], ["N", 0.0, 0.5, 0.416], ["N", 0.1667, 0.8333, 0.416], ["N", 0.0, 0.0, 0.416], ["N", 0.1667, 0.3333, 0.416], ["N", 0.3333, 0.6667, 0.416], ["N", 0.3333, 0.1667, 0.416], ["N", 0.5, 0.5, 0.416], ["N", 0.6667, 0.8333, 0.416], ["N", 0.5, 0.0, 0.416], ["N", 0.6667, 0.3333, 0.416], ["N", 0.8333, 0.6667, 0.416], ["N", 0.8333, 0.1667, 0.416], ["Ga", 0.0, 0.5, 0.3745], ["Ga", 0.1667, 0.8333, 0.3745], ["Ga", 0.0, 0.0, 0.3745], ["Ga", 0.1667, 0.3333, 0.3745], ["Ga", 0.3333, 0.6667, 0.3745], ["Ga", 0.3333, 0.1667, 0.3745], ["Ga", 0.5, 0.5, 0.3745], ["Ga", 0.6667, 0.8333, 0.3745], ["Ga", 0.5, 0.0, 0.3745], ["Ga", 0.6667, 0.3333, 0.3745], ["Ga", 0.8333, 0.6667, 0.3745], ["Ga", 0.8333, 0.1667, 0.3745], ["N", 0.1667, 0.6667, 0.3609], ["N", 0.3333, 1.0, 0.3609], ["N", 0.1667, 0.1667, 0.3609], ["N", 0.3333, 0.5, 0.3609], ["N", 0.5, 0.8333, 0.3609], ["N", 0.5, 0.3333, 0.3609], ["N", 0.6667, 0.6667, 0.3609], ["N", 0.8333, 1.0, 0.3609], ["N", 0.6667, 0.1667, 0.3609], ["N", 0.8333, 0.5, 0.3609], ["N", 0.0, 0.8333, 0.3609], ["N", 1.0, 0.3333, 0.3609], ["H", 0.3333, 1.0, 0.3393], ["H", 0.1667, 0.1667, 0.3393], ["H", 0.3333, 0.5, 0.3393], ["H", 0.5, 0.8333, 0.3393], ["H", 0.6667, 0.6667, 0.3393], ["H", 0.6667, 0.1667, 0.3393], ["H", 0.8333, 0.5, 0.3393], ["H", 0.0, 0.8333, 0.3393], ["H", 1.0, 0.3333, 0.3393], ["Ga", 0.9969, 0.5118, 0.0025], ["Ga", 0.1612, 0.8523, 0.0025], ["Ga", 0.0082, 0.9846, 0.9987], ["Ga", 0.1627, 0.3243, 0.9954], ["Ga", 0.3315, 0.6694, 0.9993], ["Ga", 0.3373, 0.1672, 0.999], ["Ga", 0.5023, 0.5023, 0.0015], ["Ga", 0.6627, 0.8515, 0.9963], ["Ga", 0.5108, 0.9907, 0.9987], ["Ga", 0.6608, 0.3363, 0.0001], ["Ga", 0.843, 0.6569, 0.0003], ["Ga", 0.8356, 0.1804, 0.9957], ["N", 0.1692, 0.6782, 0.0129], ["N", 0.3451, 0.004, 0.0128], ["N", 0.1662, 0.163, 0.0126], ["N", 0.3301, 0.4975, 0.0104], ["N", 0.4949, 0.8224, 0.0163], ["N", 0.4965, 0.3365, 0.0145], ["N", 0.6731, 0.6746, 0.0077], ["N", 0.8429, 0.0086, 0.0093], ["N", 0.6664, 0.1691, 0.0124], ["N", 0.825, 0.4914, 0.017], ["N", 0.9876, 0.8223, 0.018], ["N", 0.0058, 0.3427, 0.0113], ["Ga", 0.1679, 0.669, 0.0548], ["Ga", 0.3366, 0.0013, 0.0545], ["Ga", 0.1666, 0.1665, 0.054], ["Ga", 0.3317, 0.4992, 0.0539], ["Ga", 0.4992, 0.8322, 0.056], ["Ga", 0.4996, 0.333, 0.0554], ["Ga", 0.6688, 0.6695, 0.0537], ["Ga", 0.8355, 0.0019, 0.0529], ["Ga", 0.6668, 0.1671, 0.054], ["Ga", 0.8319, 0.4989, 0.0567], ["Ga", 0.9984, 0.8325, 0.0573], ["Ga", 0.0007, 0.3337, 0.0537], ["N", 0.0, 0.5, 0.0686], ["N", 0.1667, 0.8333, 0.0686], ["N", 0.0, 0.0, 0.0686], ["N", 0.1667, 0.3333, 0.0686], ["N", 0.3333, 0.6667, 0.0686], ["N", 0.3333, 0.1667, 0.0686], ["N", 0.5, 0.5, 0.0686], ["N", 0.6667, 0.8333, 0.0686], ["N", 0.5, 0.0, 0.0686], ["N", 0.6667, 0.3333, 0.0686], ["N", 0.8333, 0.6667, 0.0686], ["N", 0.8333, 0.1667, 0.0686], ["Ga", 0.0, 0.5, 0.1101], ["Ga", 0.1667, 0.8333, 0.1101], ["Ga", 0.0, 0.0, 0.1101], ["Ga", 0.1667, 0.3333, 0.1101], ["Ga", 0.3333, 0.6667, 0.1101], ["Ga", 0.3333, 0.1667, 0.1101], ["Ga", 0.5, 0.5, 0.1101], ["Ga", 0.6667, 0.8333, 0.1101], ["Ga", 0.5, 0.0, 0.1101], ["Ga", 0.6667, 0.3333, 0.1101], ["Ga", 0.8333, 0.6667, 0.1101], ["Ga", 0.8333, 0.1667, 0.1101], ["N", 0.1667, 0.6667, 0.1237], ["N", 0.3333, 1.0, 0.1237], ["N", 0.1667, 0.1667, 0.1237], ["N", 0.3333, 0.5, 0.1237], ["N", 0.5, 0.8333, 0.1237], ["N", 0.5, 0.3333, 0.1237], ["N", 0.6667, 0.6667, 0.1237], ["N", 0.8333, 1.0, 0.1237], ["N", 0.6667, 0.1667, 0.1237], ["N", 0.8333, 0.5, 0.1237], ["N", 0.0, 0.8333, 0.1237], ["N", 1.0, 0.3333, 0.1237], ["Ga", 0.1667, 0.6667, 0.1651], ["Ga", 0.3333, 1.0, 0.1651], ["Ga", 0.1667, 0.1667, 0.1651], ["Ga", 0.3333, 0.5, 0.1651], ["Ga", 0.5, 0.8333, 0.1651], ["Ga", 0.5, 0.3333, 0.1651], ["Ga", 0.6667, 0.6667, 0.1651], ["Ga", 0.8333, 1.0, 0.1651], ["Ga", 0.6667, 0.1667, 0.1651], ["Ga", 0.8333, 0.5, 0.1651], ["Ga", 0.0, 0.8333, 0.1651], ["Ga", 1.0, 0.3333, 0.1651], ["N", 0.0, 0.5, 0.1787], ["N", 0.1667, 0.8333, 0.1787], ["N", 0.0, 0.0, 0.1787], ["N", 0.1667, 0.3333, 0.1787], ["N", 0.3333, 0.6667, 0.1787], ["N", 0.3333, 0.1667, 0.1787], ["N", 0.5, 0.5, 0.1787], ["N", 0.6667, 0.8333, 0.1787], ["N", 0.5, 0.0, 0.1787], ["N", 0.6667, 0.3333, 0.1787], ["N", 0.8333, 0.6667, 0.1787], ["N", 0.8333, 0.1667, 0.1787], ["Ga", 0.0, 0.5, 0.2202], ["Ga", 0.1667, 0.8333, 0.2202], ["Ga", 0.0, 0.0, 0.2202], ["Ga", 0.1667, 0.3333, 0.2202], ["Ga", 0.3333, 0.6667, 0.2202], ["Ga", 0.3333, 0.1667, 0.2202], ["Ga", 0.5, 0.5, 0.2202], ["Ga", 0.6667, 0.8333, 0.2202], ["Ga", 0.5, 0.0, 0.2202], ["Ga", 0.6667, 0.3333, 0.2202], ["Ga", 0.8333, 0.6667, 0.2202], ["Ga", 0.8333, 0.1667, 0.2202], ["N", 0.1667, 0.6667, 0.2337], ["N", 0.3333, 1.0, 0.2337], ["N", 0.1667, 0.1667, 0.2337], ["N", 0.3333, 0.5, 0.2337], ["N", 0.5, 0.8333, 0.2337], ["N", 0.5, 0.3333, 0.2337], ["N", 0.6667, 0.6667, 0.2337], ["N", 0.8333, 1.0, 0.2337], ["N", 0.6667, 0.1667, 0.2337], ["N", 0.8333, 0.5, 0.2337], ["N", 0.0, 0.8333, 0.2337], ["N", 1.0, 0.3333, 0.2337], ["H", 0.3333, 1.0, 0.2554], ["H", 0.1667, 0.1667, 0.2554], ["H", 0.3333, 0.5, 0.2554], ["H", 0.5, 0.8333, 0.2554], ["H", 0.6667, 0.6667, 0.2554], ["H", 0.6667, 0.1667, 0.2554], ["H", 0.8333, 0.5, 0.2554], ["H", 0.0, 0.8333, 0.2554], ["H", 1.0, 0.3333, 0.2554], ["O", 0.4064, 0.0026, 0.6921], ["Ho", 0.9995, 0.8237, 0.6638], ["Ho", 0.3063, 0.2646, 0.8643], ["Ti", 0.4243, 0.4659, 0.7774], ["Ho", 0.6874, 0.499, 0.6629], ["O", 0.3382, 0.168, 0.6339], ["O", 0.7733, 0.5191, 0.8277], ["O", 0.9605, 0.6063, 0.9709], ["Ti", 0.9741, 0.8041, 0.7807], ["O", 0.0798, 0.0197, 0.6926], ["O", 0.6657, 0.843, 0.6327], ["Ho", 0.5278, 0.6733, 0.6575], ["O", 0.3987, 0.6761, 0.903], ["O", 0.5242, 0.6508, 0.8514], ["Ti", 0.9847, 0.5633, 0.7032], ["Ho", 0.3448, 0.9895, 0.8883], ["Ho", 0.0305, 0.9301, 0.8573], ["N", 0.6844, 0.3342, 0.6345], ["O", 0.9746, 0.4302, 0.8091], ["Ti", 0.488, 0.8097, 0.9349], ["O", 0.5325, 0.6317, 0.794], ["O", 0.3157, 0.6808, 0.9589], ["O", 0.7884, 0.8143, 0.8665], ["O", 0.6609, 0.2694, 0.913], ["N", 0.6713, 0.8613, 0.919], ["Ho", 0.3046, 0.8172, 0.6633], ["O", 0.8007, 0.6947, 0.7676], ["O", 0.4557, 0.5059, 0.9347], ["O", 0.3938, 0.3044, 0.7951], ["O", 0.5454, 0.5417, 0.6927], ["N", 0.8461, 0.5793, 0.902], ["Ti", 0.4411, 0.3517, 0.7123], ["O", 0.0852, 0.925, 0.7515], ["Ho", 0.7448, 0.2906, 0.8061], ["O", 0.944, 0.4583, 0.8636], ["N", 0.0151, 0.4966, 0.6343], ["O", 0.1313, 0.7589, 0.6959], ["O", 0.2975, 0.6858, 0.8099], ["Ti", 0.9693, 0.5885, 0.828], ["O", 0.325, 0.6485, 0.6357], ["Ho", 0.6934, 0.0992, 0.9279], ["O", 0.0736, 0.55, 0.9212], ["Ti", 0.844, 0.3389, 0.6492], ["Ho", 0.1444, 0.1222, 0.7304], ["Ho", 0.4701, 0.7958, 0.777], ["N", 0.0603, 0.7082, 0.7943], ["N", 0.9963, 0.0031, 0.6386], ["O", 0.8352, 0.2463, 0.9589], ["Ti", 0.585, 0.8822, 0.7113], ["O", 0.525, 0.5067, 0.6344], ["N", 0.1051, 0.9188, 0.9683], ["Ti", 0.8167, 0.9479, 0.8939], ["Ti", 0.0143, 0.6236, 0.8887], ["O", 0.8521, 0.634, 0.6967], ["O", 0.2684, 0.4637, 0.7634], ["Ho", 0.4963, 0.1475, 0.654], ["N", 0.0818, 0.7334, 0.8521], ["N", 0.5221, 0.4137, 0.8814], ["O", 0.4579, 0.9484, 0.9225], ["O", 0.8101, 0.1135, 0.8867], ["Ho", 0.3249, 0.5644, 0.7196], ["Ti", 0.429, 0.1781, 0.7734], ["Ho", 0.8138, 0.003, 0.6597], ["Ho", 0.7069, 0.6727, 0.7259], ["N", 0.5957, 0.9363, 0.9672], ["O", 0.1571, 0.8308, 0.6355], ["O", 0.1738, 0.3455, 0.6341], ["O", 0.4668, 0.9639, 0.6334], ["O", 0.8337, 0.67, 0.6361], ["N", 0.2692, 0.3208, 0.7031], ["Ti", 0.6103, 0.0401, 0.8411], ["Ho", 0.1261, 0.5608, 0.7768], ["O", 0.0765, 0.1451, 0.8517], ["O", 0.8442, 0.3875, 0.6875], ["O", 0.1541, 0.528, 0.688], ["O", 0.5401, 0.9618, 0.8069], ["O", 0.3329, 0.9936, 0.7806], ["O", 0.4339, 0.7519, 0.69], ["Ho", 0.6973, 0.3872, 0.872], ["O", 0.3568, 0.1893, 0.9609], ["O", 0.2597, 0.0357, 0.8498], ["O", 0.5191, 0.9597, 0.7398], ["O", 0.9893, 0.5224, 0.7383], ["Ho", 0.8423, 0.4391, 0.9389], ["N", 0.5924, 0.1923, 0.8418], ["Ho", 0.1516, 0.7512, 0.9461], ["O", 0.1525, 0.2945, 0.9561], ["Ho", 0.3409, 0.6505, 0.8568], ["O", 0.5507, 0.298, 0.6903], ["O", 0.6995, 0.063, 0.6972], ["O", 0.6176, 0.2384, 0.7665], ["Ho", 0.2453, 0.4807, 0.9246], ["O", 0.6631, 0.4064, 0.9643], ["Ho", 0.152, 0.0967, 0.939], ["Ho", 0.1832, 0.1806, 0.6583], ["O", 0.3034, 0.1612, 0.9043], ["O", 0.9257, 0.8547, 0.815], ["Ho", 0.582, 0.6285, 0.8952], ["O", 0.1549, 0.8242, 0.9052], ["N", 0.8356, 0.1815, 0.636], ["O", 0.2124, 0.4169, 0.8768], ["O", 0.5539, 0.7398, 0.7386], ["Ho", 0.6019, 0.1681, 0.7201], ["Ho", 0.272, 0.8992, 0.7327], ["Ho", 0.4976, 0.3331, 0.9295], ["O", 0.5187, 0.4716, 0.745], ["Ho", 0.2763, 0.8767, 0.8212], ["O", 0.7998, 0.1483, 0.8268], ["Ho", 0.9766, 0.2665, 0.8562], ["Ho", 0.7048, 0.6825, 0.8254], ["N", 0.3693, 0.1688, 0.7361], ["Ti", 0.1606, 0.4909, 0.65], ["O", 0.2855, 0.7123, 0.7467], ["O", 0.4251, 0.8892, 0.8584], ["O", 0.9903, 0.9923, 0.9049], ["O", 0.7132, 0.8293, 0.6931]]}, "definitions": "The barrier for holes is the channel's valence edge less the insulator's, and that for electrons is the insulator's conduction edge less the channel's. By our own rule, the glass's valence edge passes over one filled level for every 20 anions, which in oxides usually puts it 0.2 to 0.7 eV under the highest, and with nitrogen can put it further. Its conduction edge passes over up to as many empty levels that are spread over fewer than ten atoms.", "run_times": ["r²SCAN and HSE06 on the channel's crystal in our DFT code (4 atoms): 11 s on 16 vCPUs (Intel Xeon).", "melt, quench and vibrations of the glass with PET-MAD, 6 runs (100 atoms): 1,833 to 1,997 s each on 4 vCPUs (AMD EPYC).", "r²SCAN relaxation of the glass in our DFT code, 6 runs (100 atoms): 248 to 917 s each on 16 vCPUs (AMD EPYC, Intel Xeon).", "levels of the glass in our DFT code, once with HSE06 and twice with dielectric-dependent PBE0, 6 runs (100 atoms): 270 to 608 s each on 16 vCPUs (AMD EPYC, Intel Xeon).", "melt and quench of the insulator on the channel with PET-MAD, 10 runs (284 atoms): 1,240 to 1,895 s each on 16 vCPUs (AMD EPYC).", "r²SCAN relaxation of the stack in our DFT code, 10 runs (374 atoms): 400 to 1,281 s each on 16 vCPUs (AMD EPYC, Intel Xeon)."]}